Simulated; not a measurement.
{"formula": "Fr2RbHg2F7", "space_group": "I4/mmm", "property": "electric field gradients and quadrupole couplings", "method": {"name": "r²SCAN", "program": "dft", "known_error": "These runs use's own PAW data, which differ from the ground state's."}, "notes": ["The gradients are for atoms at rest. Vzz is the tensor's principal value of largest size. A coupling is the size of eQVzz/h, for the isotope's tabulated quadrupole moment Q (Stone, IAEA, INDC(NDS)-0833, 2021). A site's number counts its element's sites in the structure's order.", "Spin–orbit coupling is left out, which can move the gradients at and beside Hg. In our tests it moved some heavy elements' by next to nothing, and Bi's in Bi₂Se₃ by over half.", "We haven't compared a gradient at Fr and Hg with measurement, so the known error doesn't cover it.", "The remaining notes are on the crystal's structure and ground state.", "Nearly all the compounds of Fr from which the hull is built are copies of like elements' compounds, so a missing competing phase is likelier than usual.", "The gap of a halide in r²SCAN is typically 25 to 35% too narrow, by our tests.", "With spin–orbit coupling a gap in r²SCAN is usually too narrow, so it needn't be nearer the real one than the gap without."], "values": {"sites": {"Fr": {"Vzz_1e21_V_per_m2": -5.49, "asymmetry": 0.0}, "Rb": {"Vzz_1e21_V_per_m2": 0.71, "asymmetry": 0.0, "isotope": "87Rb", "quadrupole_coupling_size_MHz": 2.3, "highest_NQR_line_MHz": 1.15}, "Hg": {"Vzz_1e21_V_per_m2": -7.19, "asymmetry": 0.0, "Vzz_axis": "along c (towards a neighbouring F)", "isotope": "201Hg", "quadrupole_coupling_size_MHz": 67.2, "highest_NQR_line_MHz": 33.6}, "F1": {"Vzz_1e21_V_per_m2": 12.7, "asymmetry": 0.0}, "F2": {"Vzz_1e21_V_per_m2": 7.88, "asymmetry": 0.0}, "F3": {"Vzz_1e21_V_per_m2": 10.6, "asymmetry": 0.03}}}, "structure": {"cell": {"a": 4.611, "c": 23.809}, "sites": [["Fr", "4e", 0, 0, 0.1822], ["Rb", "2a", 0, 0, 0], ["Hg", "4e", 0, 0, 0.4054], ["F", "2b", 0, 0, 0.5], ["F", "4e", 0, 0, 0.3106], ["F", "8g", 0, 0.5, 0.0895]], "relaxed_in": "r²SCAN", "starting_structure": "a guess, made by putting other elements into another crystal's structure, with its cell estimated from like compounds, by learned potentials and a fit to DFT's volumes"}, "ground_state": {"method": "r²SCAN", "program": "dft", "energy_above_hull_meV_per_atom": 7, "magnetic_order": "none"}, "run_times": {"this_property": ["r²SCAN single point with electric field gradients (12 atoms, 144 k-points): 21 s on 4 vCPUs (Intel Xeon)."]}}